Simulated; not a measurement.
{"formula": "AgAlSeS", "space_group": "Cc", "property": "surface energy and band edges", "of": {"face": "(0 1 0)", "termination": "S, with Al at 0.18 Å beneath it as cut"}, "method": {"name": "r²SCAN on a slab, with HSE06 for the band edges that are marked so", "program": "dft", "known_error": "In our tests on ten faces, ionisation energies were on average 0.4 eV off in HSE06 and 0.8 in r²SCAN, and up to 1.1 and 1.7 too low (MgO), and seven faces' affinities 0.3 and 0.4 eV off on average, and up to 0.9 and 1.2; the surface energy is untested."}, "notes": ["The cut breaks 4.5 Ag–Se (2.69 Å) and 4.5 Al–S (2.27 Å) bonds per nm², for the two new faces together.", "The slab is bare and stoichiometric. A learned potential (PET-OMat) chose its cut and starting positions, from which r²SCAN relaxed it, with its middle held. A reconstruction may have been missed.", "The remaining notes are on the crystal's structure and ground state.", "r²SCAN puts Cu's and Ag's filled d levels too high, so such a compound's gap is typically 0.6 to 1.1 eV too narrow, and can close."], "structure": {"cell": {"a": 8.291, "b": 8.303, "c": 6.677, "beta": 127.36}, "sites": [["Ag", "4a", 0, 0.1414, 0], ["Al", "4a", 0.016, 0.3799, 0.5011], ["Se", "4a", 0.1545, 0.1399, 0.747], ["S", "4a", 0.1173, 0.4013, 0.2543]], "relaxed_in": "r²SCAN", "starting_structure": "a calculated one, made by putting other elements into a structure from the Materials Project or the Crystallography Open Database and relaxing it with the learned potential PET-OMat", "slab": {"atoms": 40, "thickness_A": 20.8, "surface_cell": {"a": 6.68, "b": 6.79, "gamma": 104.0}}}, "values": {"surface_energy_J_per_m2": 0.51, "ionisation_energy_eV": 6.18, "electron_affinity_eV": 4.06, "ionisation_energy_hse06_eV": 6.62, "electron_affinity_hse06_eV": 3.93, "gap_at_face_eV": 2.12, "tensile_surface_stress_averaged_over_directions_N_per_m": 0.6, "outer_atoms_move_out_from_slab_middle_A": {"S": 0.29}}, "ground_state": {"method": "r²SCAN", "program": "dft", "energy_above_hull_meV_per_atom": 4, "magnetic_order": "none"}, "notes_on_the_results": {"notes": ["Another cut of this face gives 0.47 J/m²."]}, "run_times": {"this_property": ["The learned potential PET-OMat, first guess at the structure, which DFT may not use (8 atoms): 9 s on 4 vCPUs (Intel Xeon).", "The learned potential PET-OMat, screening and relaxations of candidate slabs, 3 runs (at most 128 atoms): from 69 s (1 face) to 5.1 min (13 faces) on 16 vCPUs (AMD EPYC), summing to 7.5 min.", "r²SCAN single point, 14 runs (cell with vacuum): from 15 s (24 atoms, 12 k-points) to 31 s (32 atoms, 12 k-points) on 16 vCPUs (AMD EPYC), summing to 5.0 min.", "r²SCAN single point, 11 runs: from 11 s (8 atoms, 54 k-points) to 49 s (24 atoms, 9 k-points, cell with vacuum) on 4 vCPUs (AMD EPYC), summing to 4.7 min.", "r²SCAN relaxation in a fixed cell, 12 runs (9 k-points, cell with vacuum): from 18 s (24 atoms, 5 steps) to 43 s (32 atoms, 6 steps) on 16 vCPUs (AMD EPYC), summing to 5.7 min.", "r²SCAN single point with band energies, 6 runs (cell with vacuum): from 60 s (40 atoms, 9 k-points, bands at 20 k-points) to 69 s (32 atoms, 12 k-points, bands at 29 k-points) on 16 vCPUs (AMD EPYC), summing to 6.4 min.", "r²SCAN single point with band energies, 2 runs (8 atoms, bands at 1 k-point): 7 s (45 k-points) and 10 s (60 k-points) on 4 vCPUs (AMD EPYC).", "HSE06 single point with band energies (8 atoms, 60 k-points, bands at 3 k-points): 26 s on 16 vCPUs (AMD EPYC).", "HSE06 single point, 6 runs (24 atoms, cell with vacuum): from 2.8 min (4 k-points) to 4.9 min (6 k-points) on 16 vCPUs (AMD EPYC), summing to 25 min.", "Together these used 14 vCPU-hours.", "These runs were for 6 cuts of its faces together."]}}